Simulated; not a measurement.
{"formula": "CuZn2SbSe4", "space_group": "I-42m", "property": "Bader charges", "method": {"name": "r²SCAN+rVV10, with Bader's analysis of the density", "program": "our DFT code", "known_error": "In our tests on over 100 crystals, our DFT code's and VASP's mean charges of an element differed by 0.01 e in the median, and by about 0.3 e at most, in perchlorates, where our DFT code's match a calculation with all the electrons."}, "notes": ["A Bader charge is not an oxidation state: in a salt it's usually smaller, and in an alloy it also counts how the atoms share the space.", "Our own script averages the atoms' charges, and gives any maximum of the density on a bond between two like atoms of a non-metal or metalloid to those atoms.", "The values leave out spin–orbit coupling.", "The remaining notes are on the crystal's structure and ground state.", "r²SCAN+rVV10 puts Cu's and Ag's filled d levels too high, so such a compound's gap is typically 0.6 to 1.1 eV too narrow, and can close."], "values": {"mean_charges_e": {"Cu": 0.42, "Zn": 0.82, "Sb": 0.95, "Se": -0.75}, "mean_basin_volumes_Å3": {"Cu": 15.5, "Zn": 15.0, "Sb": 28.2, "Se": 30.7}}, "structure": {"cell": {"a": 5.808, "c": 11.644}, "sites": [["Cu", "2a", 0, 0, 0], ["Zn", "4d", 0, 0.5, 0.25], ["Sb", "2b", 0, 0, 0.5], ["Se", "8i", 0.2212, 0.2212, 0.1343]], "relaxed_in": "r²SCAN+rVV10", "starting_structure": "a calculated one from the Alexandria database"}, "ground_state": {"method": "r²SCAN+rVV10", "program": "our DFT code", "energy_above_hull_meV_per_atom": 135, "magnetic_order": "none"}, "run_times": {"this_property": ["Our DFT code, r²SCAN+rVV10 single point with Bader charges (8 atoms, 200 k-points): 31 s on 4 vCPUs (AMD EPYC)."]}}